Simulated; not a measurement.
{"formula": "Zr(AsO4)F", "space_group": "C2/m", "property": "lattice thermal conductivity", "of": {"temperature_K": 600}, "method": {"name": "the phonons' Boltzmann equation with three-phonon, four-phonon and isotope scattering, and wave-like tunnelling between branches, on forces from r²SCAN", "program": "The DFT code, phono3py 4.13 and FourPhonon 1.3, with our own scripts for the force constants", "known_error": "In our test of r²SCAN near 300 K on 7 crystals with such strongly damped phonons, it was typically a factor of 1.4 from the measured value, and mostly too low."}, "notes": ["The crystal is taken as perfectly ordered, and any mixing of its elements on one kind of site, as in a solid solution, would usually lower the conductivity, and greatly if their masses differ widely.", "The conductivity is a mean over directions, for the perfect lattice as it is at 0 K, whether or not that survives to this temperature.", "The force constants were fitted to the forces in 100 randomly displaced supercells, with Born charges found by perturbation theory with r²SCAN.", "The strongest bonds set the cubic forces' share, which says little of a loosely held atom.", "The carriers' medians are weighted by the heat that each mode carries, and that of the free path needn't be the product of the other two. These medians follow whichever modes still carry the heat, so more scattering can raise them.", "Branches are counted from the lowest at each wavevector.", "The phonons' mesh has 630 wavevectors, and a listed mode's share of the heat is that of all its equivalent wavevectors together. The modes nearest Γ also stand for the longer waves that the mesh misses, so their shares, and those of the lowest frequencies, depend on the mesh. The four-phonon rates are sampled at random, so the lifetime and share of a mode that is scattered mostly that way can be far off.", "Tunnelling between branches is in the conductivity, and is left out of the shares of the heat and of the medians.", "An element's sites are numbered in the order in which the structure lists them.", "Wavevectors q are in the reciprocal axes of the conventional cell.", "The remaining notes are on the crystal's structure and ground state.", "The gap in r²SCAN is typically 20 to 30% too narrow, by our tests."], "caution": "Some of these results are doubtful; see the notes after them.", "values": {"conductivity_W_per_m_K": 2.6, "conductivity_by_axis_W_per_m_K": {"a": 2.8, "b": 2.3, "c": 2.4}, "principal_conductivities_W_per_m_K": [2.3, 2.3, 3.1], "isotopically_pure_conductivity_W_per_m_K": 2.6, "conductivity_in_100_nm_grains_W_per_m_K": 2.3, "conductivity_by_axis_within_one_100_nm_grain_W_per_m_K": {"a": 2.5, "b": 2.1, "c": 2.1}, "frequency_below_which_heat_is_carried_in_100_nm_grains_cm-1": {"50%": 79, "90%": 429}, "percent_of_heat_by_the_lowest_three_branches_in_100_nm_grains": 62, "lattice_thermal_diffusivity_mm2_per_s": 0.88, "isochoric_heat_capacity_MJ_per_m3_K": 2.89, "heat_carriers": {"median_free_path_nm": 7.6, "median_speed_km_per_s": 3.2, "median_lifetime_ps": 2.2, "percent_of_heat_capacity_that_carries_half_the_heat": 1.0}, "frequency_below_which_heat_is_carried_cm-1": {"50%": 71, "90%": 371}, "percent_of_heat_by_frequency_cm-1": {"0 to 100": 66, "100 to 200": 15, "200 to 300": 7, "300 to 400": 3, "400 to 500": 1, "500 to 600": 1, "600 to 700": 0, "700 to 800": 2, "over 800": 4}, "percent_of_heat_by_branch": {"1": 26, "2": 28, "3": 12, "4": 4, "5": 2, "6": 1, "7 to 42": 26}, "modes_that_carry_the_most_heat": [{"branch": 2, "at": "q = (0, 1/7, 1/9)", "equivalent_wavevectors": 4, "frequency_cm-1": 42, "speed_km_per_s": 5.4, "lifetime_ps": 7.9, "percent_of_heat": 2.7}, {"branch": 2, "at": "q = (0, 0, 1/9)", "equivalent_wavevectors": 2, "frequency_cm-1": 23, "speed_km_per_s": 3.8, "lifetime_ps": 25, "percent_of_heat": 2.1}, {"branch": 1, "at": "q = (1/5, 0, 0)", "equivalent_wavevectors": 2, "frequency_cm-1": 21, "speed_km_per_s": 2.6, "lifetime_ps": 39, "percent_of_heat": 2.0}, {"branch": 3, "at": "q = (1/5, 0, 0)", "equivalent_wavevectors": 2, "frequency_cm-1": 60, "speed_km_per_s": 7.5, "lifetime_ps": 4.3, "percent_of_heat": 1.9}, {"branch": 3, "at": "q = (0, 0, 1/9)", "equivalent_wavevectors": 2, "frequency_cm-1": 44, "speed_km_per_s": 7.3, "lifetime_ps": 5.9, "percent_of_heat": 1.8}, {"branch": 3, "at": "q = (0, 1/7, 0)", "equivalent_wavevectors": 2, "frequency_cm-1": 53, "speed_km_per_s": 7.1, "lifetime_ps": 4.7, "percent_of_heat": 1.8}, {"branch": 1, "at": "q = (0, 1/7, 1/9)", "equivalent_wavevectors": 4, "frequency_cm-1": 31, "speed_km_per_s": 3.4, "lifetime_ps": 12, "percent_of_heat": 1.7}, {"branch": 2, "at": "q = (1/5, 0, 0)", "equivalent_wavevectors": 2, "frequency_cm-1": 28, "speed_km_per_s": 3.6, "lifetime_ps": 15, "percent_of_heat": 1.5}], "heat_capacity_weighted_anharmonic_linewidth_percent_of_frequency": 6.5, "that_linewidth_without_four_phonon_scattering_percent": 4.2, "cubic_forces_at_classical_thermal_displacements_percent_of_harmonic": 19, "four_phonon_percent_of_heat_carrying_phonons_scattering": 23, "tunnelling_percent_of_conductivity": 27}, "structure": {"cell": {"a": 8.833, "b": 6.705, "c": 6.443, "beta": 107.53}, "sites": [["Zr", "4i", 0.2155, 0, 0.1188], ["As", "4i", 0.3501, 0, 0.7072], ["O", "4i", 0.231, 0, 0.4547], ["O", "4i", 0.4574, 0, 0.2646], ["O", "8j", 0.1956, 0.3145, 0.1406], ["F", "4i", 0.0247, 0, 0.8334]], "relaxed_in": "r²SCAN", "starting_structure": "a calculated one from the Alexandria database"}, "ground_state": {"method": "r²SCAN", "program": "dft", "energy_above_hull_meV_per_atom": 0, "magnetic_order": "none"}, "notes_on_the_results": {"notes": ["The direction of the lowest principal value lies 21° from c.", "The conductivity would be 30% higher without four-phonon scattering, and unchanged in the relaxation-time approximation.", "Our own correction for the longest sound waves, which phono3py's mesh samples poorly, gives 9% of the conductivity.", "The grains' walls are taken to scatter every phonon. The conductivity in grains includes 0.70 W/(m K) of tunnelling, which was calculated again with the walls' scattering added to the modes' widths. The values by axis within one grain include tunnelling.", "Tunnelling isn't calculated again for the mean values without four-phonon scattering and with one isotope of each element, but is held at 0.70 W/(m K).", "By the fitted force constants, the lowest optical mode at Γ is 90 cm⁻¹, with 75% of its kinetic energy on O (37% on O2 and 33% on O3) and 23% on F; and the lowest mode of the waves that double the cell, at q = (0, 0, 1/2), is 54 cm⁻¹, moving the atoms mostly along b, with 40% of its kinetic energy on O (26% on O2 and 14% on O3), 29% on As and 29% on Zr. A mode can be low because its atoms are heavy, so these shares needn't show which atom is held most loosely.", "At 600 K its phonons are strongly damped. Heat then also shifts their frequencies, which is left out, and can change the value by a third or more.", "A separate calculation of its harmonic spectrum, by frozen waves, found no imaginary mode at its own wavevectors."]}, "run_times": {"this_property": ["Drawing of randomly displaced supercells: 2 s on 4 vCPUs (AMD EPYC).", "r²SCAN single point, 56 runs: from 11 s (42 atoms, 2×2×2 k-mesh) to 28 s (42 atoms, 12 k-points) on 4 vCPUs (AMD EPYC), summing to 17 min.", "r²SCAN single point, 48 runs: from 8 s (56 atoms, 2×2×2 k-mesh) to 18 s (70 atoms, 2×2×2 k-mesh) on 16 vCPUs (AMD EPYC), summing to 8.8 min.", "r²SCAN DFPT permittivity and Born charges with their ground state (14 atoms, 48 k-points, further k-points of its own for the field's response): 15 s on 16 vCPUs (AMD EPYC).", "phono3py and FourPhonon, phonon Boltzmann transport with three-phonon scattering and randomly sampled four-phonon processes, after a fit of force constants to given forces (14 atoms, 630 three-phonon q-points): 4.8 min on 16 vCPUs (Intel Xeon).", "Together these used 4.8 vCPU-hours."]}}